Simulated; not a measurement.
{"formula": "Ca6Sn2O", "space_group": "P-3m1", "property": "Bader charges", "method": {"name": "r²SCAN, with Bader's analysis of the density", "program": "our DFT code", "known_error": "In our tests on over 100 crystals, our DFT code's and VASP's mean charges of an element differed by 0.01 e in the median, and by about 0.3 e at most, in perchlorates, where our DFT code's match a calculation with all the electrons."}, "notes": ["A Bader charge is not an oxidation state: in a salt it's usually smaller, and in an alloy it also counts how the atoms share the space.", "Our own script averages the atoms' charges, and gives any maximum of the density on a bond between two like atoms of a non-metal or metalloid to those atoms.", "The values leave out spin–orbit coupling."], "caution": "The crystal's structure or ground state is in some doubt; see the notes after the results.", "structure": {"cell": {"a": 6.937, "c": 5.695}, "sites": [["Ca", "6i", 0.1631, 0.8369, 0.2417], ["Sn", "2d", "1/3", "2/3", 0.7507], ["O", "1a", 0, 0, 0]], "relaxed_in": "r²SCAN", "starting_structure": "a calculated one from the Alexandria database"}, "values": {"mean_charges_e": {"Ca": 1.27, "Sn": -2.61, "O": -1.56}, "mean_basin_volumes_Å3": {"Ca": 16.2, "Sn": 57.6, "O": 15.8}, "electrons_outside_the_atoms_per_formula_unit": 0.84}, "ground_state": {"method": "r²SCAN", "program": "our DFT code", "energy_above_hull_meV_per_atom": 62, "magnetic_order": "none"}, "notes_on_the_results": {"notes": ["The density has maxima away from the nuclei, whose 0.84 electrons per formula unit belong to no atom.", "The basins leave out 4% of the cell, where the density is under 0.001 electrons per bohr³ or belongs to no atom.", "The remaining notes are on the crystal's structure and ground state.", "Another structure of this formula, one from Alexandria in space group Fm-3m, lies 32 meV per atom below the crystal.", "In r²SCAN, a gap as narrow as this crystal's is often half the real one, or less."]}, "run_times": {"this_property": ["Our DFT code, r²SCAN single point with Bader charges (9 atoms, 189 k-points): 12 s on 4 vCPUs (AMD EPYC)."]}}